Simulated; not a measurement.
{"formula": "CrPd6Cu2", "space_group": "C2/m", "property": "plasma frequency and Fermi velocity", "method": {"name": "r²SCAN", "program": "The DFT code and BoltzTraP2 26.3.1", "known_error": "In our tests on 28 metals, its plasma frequencies missed the measured ones by 13% in the median and were mostly too high, most of all in the magnets Fe and FeSn, at 1.7 and 2.6 times the measured."}, "notes": ["The sums over the Fermi surface are at 300 K, without spin–orbit coupling, averaged over magnetic domains. The plasma frequency is Drude's, unscreened. All electrons are taken to have one mean free path λ, which isn't calculated. Correlations that make electrons heavier are left out.", "These are the figures of the magnetic order that is given, and can change much with that order.", "The remaining notes are on the crystal's structure and ground state.", "r²SCAN puts the magnetic metals Cr, Fe and Co too low in energy beside many of their compounds, so one that has been made can seem unstable, most of all where that element is among its competing phases.", "A non-collinear magnetic order, of which none was calculated, may be lower.", "r²SCAN can give a metal moments that are too large, or that the real one lacks, and can choose the wrong order."], "caution": "Some of these results are doubtful; see the notes after them.", "structure": {"cell": {"a": 8.454, "b": 3.901, "c": 8.043, "beta": 106.46}, "sites": [["Cr", "2a", 0, 0, 0], ["Pd", "4i", 0.0014, 0, 0.3222], ["Pd", "4i", 0.333, 0, 0.444], ["Pd", "4i", 0.3357, 0, 0.1061], ["Cu", "4i", 0.328, 0, 0.774]], "relaxed_in": "r²SCAN", "starting_structure": "a calculated one from the Alexandria database"}, "values": {"plasma_frequency_eV": 2.76, "rms_fermi_velocity_1e5_m_per_s": 2.13, "resistivity_times_mean_free_path_1e-16_ohm_m2": 16.9, "lowest_plasma_frequency_eV": 2.25, "highest_plasma_frequency_eV": 3.01, "resistivity_times_mean_free_path_along_best_axis_1e-16_ohm_m2": 13.9, "resistivity_times_mean_free_path_along_worst_axis_1e-16_ohm_m2": 23.2}, "ground_state": {"method": "r²SCAN", "program": "dft", "energy_above_hull_meV_per_atom": 24, "magnetic_order": "antiferromagnetic"}, "notes_on_the_results": {"notes": ["The plasma frequency is 3.01 eV along b, 2.95 at 7° from [101] and 2.25 at 4° from [10−1], with a root mean square of 2.76. On their own k-mesh, these sums have 0.90 states per eV and atom at the Fermi level.", "The resistivity times λ is 13.9 × 10⁻¹⁶ Ω m² along b, 16.0 at 9° from [101] and 23.2 at 6° from [10−1], with a harmonic mean of 16.9.", "These figures aren't quite converged: between the two densest k-meshes that were used, the lowest, the middle and the highest plasma frequency differ by 0.08, 0.11 and 0.12 eV, and their root mean square by 4%.", "A check of the slopes at some points suggests that the interpolation makes the plasma frequency about 5% too low."]}, "run_times": {"this_property": ["r²SCAN single point with band energies, 68 runs (18 atoms, 392 k-points, spin-polarised): from 78 s (bands at 160 k-points) to 2.3 min (bands at 254 k-points) on 16 vCPUs, summing to 1.9 h.", "BoltzTraP2, band interpolation and Boltzmann transport, 3 runs (18 atoms, 24 bands): from 6 s (163 irreducible k-points) to 11 s (1,171 irreducible k-points) on 4 vCPUs (AMD EPYC), summing to 25 s.", "BoltzTraP2, band interpolation and Boltzmann transport, 2 runs (18 atoms, 24 bands): 36 s (3,278 irreducible k-points) and 3.6 min (9,882 irreducible k-points) on 32 vCPUs (AMD EPYC).", "Together these used 33 vCPU-hours."]}}